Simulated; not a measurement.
{"formula": "ZrRu2", "space_group": "P6_3/mmc", "property": "electron–phonon coupling and superconductivity", "method": {"name": "Harmonic phonons and their coupling to the electrons by linear response in r²SCAN, without spin–orbit coupling, and then the isotropic Eliashberg equations, with an assumed μ* of 0.13, the conventional value (arXiv:cond-mat/9604124), which we take at the phonons' root mean square energy", "program": "dft", "known_error": "In our tests on 39 superconductors it gave 0.3 to 5.5 times the measured transition temperature, and typically 1.3 times, on 20 its λ was typically 1.5 times the value inferred from experiment, and a few metals that hardly superconduct, or don't, got transitions of up to 12 K."}, "notes": ["The mesh of phonons stands for a supercell 15 Å wide. The electrons' smearing of 0.4 eV, with which the phonons were calculated, can hide a weak charge-density wave. For the sums over the Fermi surface, the phonons and their coupling were interpolated onto a much denser mesh.", "Our own script gets the gap at 0 K, which is Δ and not 2Δ, from the isotropic transition by Mitrović's fit, the coherence length from that gap, and the penetration depth from λ and the plasma energy, as means over directions for a crystal without defects."], "caution": "Some of these results are doubtful; see the notes after them.", "values": {"electron_phonon_coupling_lambda": 0.86, "lambda_by_the_element_that_moves": {"Zr": 0.29, "Ru": 0.57}, "three_lowest_branches_share_of_lambda_percent": 12, "most_strongly_coupled_share_of_the_zone_that_gives_half_of_lambda_percent": 45, "superconducting_temperature_K": 7.6, "superconducting_temperature_at_other_mu_star_K": {"0.10": 9.5, "0.16": 5.9}, "superconducting_temperature_anisotropic_K": 8.3, "superconducting_temperature_by_mcmillans_formula_K": 7.9, "superconducting_temperature_by_allen_and_dynes_formula_K": 8.3, "superconducting_gap_meV": 1.2, "gap_spread_percent": 54, "london_penetration_depth_nm": 94, "coherence_length_nm": 22, "sommerfeld_coefficient_with_phonon_enhancement_mJ_per_K2_per_mol_of_formula_units": 12, "states_of_both_spins_at_fermi_level_per_eV_per_atom": 0.93, "plasma_energy_eV": 2.9, "root_mean_square_fermi_speed_1e6_m_per_s": 0.24, "coupling_weighted_logarithmic_mean_phonon_energy_meV": 15, "coupling_weighted_root_mean_square_phonon_energy_meV": 18, "lambda_times_mean_square_phonon_energy_meV2": 270, "phonon_energy_below_which_half_of_lambda_lies_meV": 16, "highest_phonon_energy_meV": 36}, "measured": ["Measured: superconducting temperature 1.84 K (C14)."], "structure": {"cell": {"a": 5.141, "c": 8.575}, "sites": [["Zr", "4f", "1/3", "2/3", 0.0677], ["Ru", "2a", 0, 0, 0], ["Ru", "6h", 0.8284, 0.6568, 0.25]], "relaxed_in": "r²SCAN", "starting_structure": "a measured one from the Crystallography Open Database"}, "ground_state": {"method": "r²SCAN", "program": "dft", "energy_above_hull_meV_per_atom": 80, "magnetic_order": "none"}, "notes_on_the_results": {"notes": ["The anisotropic transition temperature is from equations that let the gap vary over the Fermi surface, and follow the density of states away from the Fermi level. At a quarter of that temperature, the middle 90% of the states at the Fermi level have gaps of 0.94 to 1.63 meV, a spread of 54% of their mean.", "With an eighth of the points on the mesh for the Fermi surface, λ comes out within 1%, and the transition within 0.1 K. The full mesh's density of states is within 3% of the converged one. The phonons' own mesh wasn't refined. At q = (0.5, 0, 0) and q = (0.5, 0, 0.5) in the reciprocal axes of the cell that is given, where a distortion would double the primitive cell, the phonons are merely interpolated, so an instability there could be missed.", "The remaining notes are on the crystal's structure and ground state.", "Learned potentials relaxed some other structures of this formula and put them higher, and DFT didn't calculate them, so one may still be lower."]}, "run_times": {"this_property": ["r²SCAN single point, 2 runs (12 atoms): 8 s (75 k-points) and 24 s (600 k-points) on 4 vCPUs (AMD EPYC).", "r²SCAN relaxation (12 atoms, 320 k-points, 3 steps): 5 s on 16 vCPUs (AMD EPYC).", "r²SCAN DFPT electron–phonon coupling with its ground state, Boltzmann resistivity and Eliashberg equations (12 atoms, 144 k-points, 18-point q-mesh, 3,888-point fine k- and q-mesh): 10 min on 60 vCPUs (Intel Xeon).", "Together these used 10 vCPU-hours."]}}